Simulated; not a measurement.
{"material": "rutile TiO₂, as a (110) film at +3% biaxial strain", "wanted": "its permittivity, soft modes and gap, as a capacitor's dielectric", "series": ["rutile TiO₂, as a (110) film under biaxial strain: the strain changes", "rutile TiO₂, as a (hkl) film at +3% biaxial strain: the film's plane changes"], "method": "Plane-wave PAW DFT in VASP 6.6.1 (a patched build, r10), at 0 K and without spin, in a neutral periodic cell, Ti₈O₁₆. It has a cutoff of 600 eV, mostly the GW potentials, a correction for Pulay stress, and 16 k-points, moved a quarter of a step off Γ. The learned potential PET-MAD searched for distortions from 33 shaken starts, and PBEsol relaxed its lowest 3 minima and went on from the lowest. As that was polar, PBEsol also relaxed three starts with rutile's vibration at (½, ½, ¼) in place of the polar shift, of which none ended clearly lower. Each functional relaxed the atoms and the lattice itself, and went on downhill wherever a vibration at Γ was unstable, alone or with a strain, whose stiffness was taken from the learned potential. So only distortions with this cell's period were tried. The film is a bulk cell with no surfaces, which can stretch and shear out of its plane. Its strain is counted from the stress-free cell's lattice in the same functional, made tetragonal at its own volume, and is positive in tension. Force constants are by central differences: along all 69 directions in PBEsol, and along the soft and polar ones (19 in r²SCAN+rVV10 and 14 in the LDA) in the others, with PBEsol's between the rest. Optical permittivities and Born charges are by perturbation theory, which VASP doesn't have for meta-GGAs. So each permittivity that is labelled r²SCAN+rVV10 has that functional's structure and forces, but PBEsol's optical part and Born charges on that structure. For fields of 1 MV/cm, the atoms are relaxed at fixed strain under the field's forces on their zero-field Born charges, with the symmetry that the field leaves. Gaps are on a finer mesh through Γ. A hybrid's is for the r²SCAN+rVV10 structure, as PBEsol's gap there plus the hybrid's change from it on a coarse mesh. The dielectric-dependent hybrid is PBE0 with its share of exact exchange set to 1 over PBEsol's mean optical permittivity there.", "definitions": "Permittivities are relative and at fixed strain, for one domain with classical ions at 0 K, and have no part from moving walls, hopping defects or carriers. a, b and c are the conventional axes of the ideal rutile structure, as this cell deforms them. Where it shears them, values along a, b and c are along the three perpendicular directions that lie nearest to them. A mean is a third of the trace. A numerical range is for every force constant being 0.1 eV/Å² stiffer or softer, and a permittivity is given as over a value where a direction that carries a dipole is too flat to resolve. The permittivity between two fields is the change in electric displacement over the change in field, each applied to the relaxed cell. An axis's soft mode is the lowest transverse vibration that gives at least a tenth of the ions' permittivity along it, or else the one that gives most. Where several give about a tenth, a slight change in the forces can change which that is. Even with no strain, a film's plane can split equal vibrations, and so their share. A negative frequency is an imaginary one. A polar distortion is one that allows a polarisation which the ions on their ideal sites wouldn't, and may be only a dopant's off-centring. Shifts are from the nearest ideal sites, less the anions' mean shift. Their polarisation has no part from the electrons, and includes that of the atoms that move around a dopant or vacancy, which isn't ferroelectricity. Space groups hold within 0.012 Å, and coordinations are Hoppe's effective ones. A cell's framework is the bonds of the cations on Ti's sites, up to 1.3 times each one's mean length. The cell counts as its phase while it keeps most of the ideal framework's bonds, gains few others, and keeps roughly its shape, so it may be tilted, distorted, or rebuilt around a dopant.", "known_errors": ["Against measurements, where the first method is judged by marks that were set beforehand. In these checks alone, a cell with any polar distortion counts as having a 1/ε of 0, since none of the measured crystals is ferroelectric.", "1/ε of rutile, anatase, SnO₂ and GeO₂ at room temperature, in r²SCAN+rVV10, PBEsol and the LDA: 7 values are off by a mean 27%, 31% and 21%, or with signs −23%, −31% and −19% (mark 20%). That misses.", "1/ε of rutile, titanates and BaZrO₃ under 50 K, in r²SCAN+rVV10, PBEsol and the LDA: 6 values are off by a mean 32%, 49% and 31%, or with signs −27%, −49% and −2.7% (mark 20%). That misses.", "1/ε between undoped oxides or their axes, in r²SCAN+rVV10, PBEsol and the LDA: 20 changes are off by 23%, 24% and 26% of their mean size (mark 50%); the sign is right in 20, 20 and 20 of 20 (mark 80%). That passes. Scored again afterwards, with each polar cell's own permittivity: 20 changes are off by 24%, 26% and 26% of their mean size; the sign is right in 20, 19 and 20 of 20.", "Anatase's soft mode under strain, with no measurement on strained rutile, in r²SCAN+rVV10, PBEsol and the LDA: 3 changes are off by 113%, 121% and 62% of their mean size (mark 50%); the sign is right in 3, 3 and 3 of 3 (mark 100%). That misses.", "SrTiO₃'s permittivity between ±1 MV/cm at room temperature, from a fit that is probably extrapolated, and which of two directions in rutile a field lowers more, in r²SCAN+rVV10, PBEsol and the LDA: 1 value is off by 39%, 54% and 17%, or with signs 39%, 54% and 17% (mark 30%); the sign is right in 1, 1 and 1 of 1 (mark 100%). That misses.", "Undoped oxides' soft modes at room temperature, in r²SCAN+rVV10, PBEsol and the LDA: 11 values are off by a mean 17%, 27% and 15%, or with signs −14%, −27% and −9% (mark 15%). That misses.", "Lattice constants from rutile to RuO₂, IrO₂ and SnO₂, in r²SCAN+rVV10, PBEsol and the LDA: 6 changes are off by 10%, 17% and 16% of their mean size (mark 20%); the sign is right in 6, 6 and 6 of 6 (mark 100%). That passes.", "Undoped oxides' lattice constants at room temperature, in r²SCAN+rVV10, PBEsol and the LDA: 12 values are off by a mean 0.2%, 0.3% and 1.2%, or with signs −0.2%, −0.3% and −1.2% (mark 0.5%). That passes.", "Undoped oxides' optical permittivity, which for the first method is PBEsol's on its structure, in r²SCAN+rVV10, PBEsol and the LDA: 7 values are off by a mean 15%, 16% and 15%, or with signs 15%, 16% and 15% (mark 10%). That misses.", "Undoped oxides' gaps, mostly optical ones, in HSE06, the dielectric-dependent hybrid, r²SCAN+rVV10, PBEsol and the LDA: 18 values are off by a mean 8%, 6%, 29%, 42% and 40%, or with signs −2.6%, 3.0%, −29%, −42% and −40% (mark 10%); 11 changes are off by 38%, 20%, 38%, 48% and 43% of their mean size (mark 50%); the sign is right in 10, 11, 10, 9 and 10 of 11 (mark 80%). That passes.", "Undoped rutile TiO₂ is much too soft here. Its permittivity in r²SCAN+rVV10 is about 270 along a and 440 along c, against a measured 90 and 167 at room temperature, and 115 and 251 at 4 K (Samara and Peercy). So it probably turns polar too readily with strain or dopants. In PBEsol even the stress-free crystal distorts, by its vibration at (½, ½, ¼), which the real one doesn't.", "A ferroelectric cell's permittivity is that of one frozen domain. So a dopant or strain that makes it more polar can lower it here, and yet raise it at room temperature, by bringing the Curie point nearer. No such permittivity has a check against measurements.", "A finer k-mesh moved a soft mode's force constant by up to 0.1 eV/Å² in rutile, anatase and SrTiO₃, which is about 3% of a permittivity of 100, and 30% of one of 1,000. Equivalent axes can differ by as much. Four cases were repeated whole on finer meshes, which moved their gaps by under 1%.", "In the first 63 repeats in Quantum ESPRESSO, with other potentials, PBEsol's 1/ε differed by a median 3%. Soft crystals differed more: KTaO₃'s permittivity was about 330 here and 2,500 there, and BaO's 109 and 75.", "The learned potential slightly favours polar forms. Of the first 135 cells that were searched again from another seed, two ended lower, by 1 and 4 meV per formula unit. "], "doubts": ["Some of these results are doubtful; see the notes after them."], "static_permittivity_normal_to_the_film": {"r²SCAN+rVV10": 103, "PBEsol": 109, "LDA": 88.0}, "static_permittivity_along_a_b_c": {"r²SCAN+rVV10": [118, 118, 313], "PBEsol": [125, 125, 372], "LDA": [120, 120, 342]}, "mean_static_permittivity": {"r²SCAN+rVV10": 183, "PBEsol": 208, "LDA": 194}, "principal_static_permittivities": {"r²SCAN+rVV10": [103, 134, 313], "PBEsol": [109, 141, 372], "LDA": [88.0, 153, 342]}, "optical_permittivity_along_a_b_c": {"PBEsol on the r²SCAN+rVV10 structure": [6.9, 6.9, 8.28], "PBEsol": [6.82, 6.82, 8.21], "LDA": [6.99, 6.99, 8.38]}, "normal to the film": {"static_permittivity's_numerical_range": {"r²SCAN+rVV10": [99.8, 106], "PBEsol": [106, 112], "LDA": [86.1, 90.0]}, "permittivity_between_fields_of_±1_MV_per_cm": {"r²SCAN+rVV10": 101, "PBEsol": 106, "LDA": 87.0}, "polarisation_gained_in_each_field_uC_per_cm2": {"r²SCAN+rVV10": [8.82, 8.82], "PBEsol": [9.29, 9.29], "LDA": [7.61, 7.61]}, "energy_stored_in_each_field_J_per_cm3": {"r²SCAN+rVV10": [4.35, 4.35], "PBEsol": [4.56, 4.56], "LDA": [3.78, 3.78]}}, "soft_mode_along_a_b_c_per_cm": {"r²SCAN+rVV10": [97, 97, 34], "PBEsol": [82, 82, 82], "LDA": [82, 82, 72]}, "its_share_of_the_ions'_permittivity": {"r²SCAN+rVV10": [0.37, 0.37, 0.11], "PBEsol": [0.4, 0.4, 0.19], "LDA": [0.45, 0.45, 0.53]}, "the_cell's_lowest_and_highest_optical_vibration_per_cm": {"PBEsol": [33, 783]}, "gap_eV": {"r²SCAN+rVV10": 2.32, "PBEsol": 1.98, "LDA": 1.95, "HSE06": 3.52, "dielectric-dependent hybrid": 3.2}, "dielectric-dependent_hybrid's_share_of_exact_exchange": 0.136, "space_group": {"r²SCAN+rVV10": "Ima2, with a polar distortion", "PBEsol": "Ima2, with a polar distortion", "LDA": "Ima2, with a polar distortion"}, "a_b_c_A": {"r²SCAN+rVV10": [4.62, 4.62, 3.039], "PBEsol": [4.627, 4.627, 3.027], "LDA": [4.587, 4.587, 3.007]}, "angles_deg": {"r²SCAN+rVV10": [90.0, 90.0, 92.6], "PBEsol": [90.0, 90.0, 92.6], "LDA": [90.0, 90.0, 92.6]}, "volume_per_formula_unit_A3": {"r²SCAN+rVV10": 32.4, "PBEsol": 32.37, "LDA": 31.59}, "mean_polar_shift_of_Ti_along_a_b_c_A": {"r²SCAN+rVV10": [0.0, 0.0, 0.045], "PBEsol": [0.0, 0.0, 0.063], "LDA": [0.0, 0.0, 0.055]}, "polarisation_of_the_ions'_shifts_by_formal_charges_uC_per_cm2": {"r²SCAN+rVV10": 8.9, "PBEsol": 12.6, "LDA": 11.1}, "as_a_film": {"normal_along_a_b_c": [0.71, 0.71, 0.0], "mean_stress_in_the_plane_GPa": {"r²SCAN+rVV10": 11.2, "PBEsol": 10.1, "LDA": 12.0}, "energy_over_the_stress-free_cell_meV_per_formula_unit": {"r²SCAN+rVV10": 75.1, "PBEsol": 66.0, "LDA": 79.5}}, "what_explains_them_in_r²SCAN+rVV10": {"by_element": {"Ti": {"mean_bond_A": 1.955, "shortest_bond_A": 1.805, "coordination": 5.5, "largest_shift_A": 0.21, "mean_PBEsol_born_charge_along_a_b_c_e": [5.84, 5.84, 7.18]}, "O": {"largest_shift_A": 0.05, "mean_PBEsol_born_charge_along_a_b_c_e": [-2.92, -2.92, -3.59]}}, "framework's_bonds": {"ideal": 48, "lost": 0, "new": 0}, "valence_edge": {"over_the_mean_potential_at_the_oxygen_cores_eV": 122.74, "elements'_shares": {"O": 0.98}}, "conduction_edge": {"over_the_mean_potential_at_the_oxygen_cores_eV": 125.06, "elements'_shares": {"Ti": 0.95, "O": 0.05}}}, "changes": {"from": "rutile TiO₂, as a (110) film at 0% biaxial strain", "1000 over the static permittivity normal to the film": {"r²SCAN+rVV10": 6.0, "PBEsol": 5.8, "LDA": 6.3, "methods_agree_on_the_sign": "yes"}, "1000 over the mean static permittivity": {"r²SCAN+rVV10": 2.4, "PBEsol": 2.8, "LDA": 1.1, "methods_agree_on_the_sign": "yes"}, "the permittivity between fields of ±1 MV/cm normal to the film": {"r²SCAN+rVV10": -92.0, "PBEsol": -119.0, "LDA": -76.0, "methods_agree_on_the_sign": "yes"}, "the gap, in eV": {"r²SCAN+rVV10": 0.11, "PBEsol": 0.11, "LDA": 0.11, "HSE06": 0.12, "dielectric-dependent hybrid": 0.2, "methods_agree_on_the_sign": "yes"}}, "r²SCAN+rVV10_structure": {"cell_A": [[4.515, 4.515, 0.0], [4.721, -4.721, 0.0], [-4.618, 0.103, -6.078]], "fractional_positions": {"Ti": "0.3763 0.8553 0.7526; 0.1265 0.6554 0.2529; 0.8763 0.3973 0.7526; 0.2440 0.2557 0.4881; 0.6265 0.0975 0.2529; 0.9934 0.0216 0.9867; 0.7440 0.7324 0.4881; 0.4934 0.4651 0.9867", "O": "0.3772 0.1806 0.7543; 0.3740 0.5672 0.7480; 0.0568 0.7495 0.5024; 0.4456 0.7495 0.5024; 0.1245 0.3150 0.2490; 0.1299 0.9336 0.2598; 0.1953 0.5066 0.0018; 0.8772 0.0737 0.7543; 0.8740 0.6808 0.7480; 0.5568 0.2529 0.5024; 0.9456 0.2529 0.5024; 0.6245 0.4340 0.2490; 0.3065 0.9953 0.0018; 0.6953 0.9953 0.0018; 0.6299 0.8263 0.2598; 0.8065 0.5066 0.0018"}}, "notes_on_the_results": {"doubts": ["In r²SCAN+rVV10, PBEsol and the LDA the cell is polar, so its permittivity may be a frozen ferroelectric's, and far from that at room temperature."]}, "run_times": ["a search with the learned potential PET-MAD, 2 runs (24 atoms): 63 to 119 s each on 16 vCPUs (AMD EPYC).", "PBEsol relaxation in VASP, 12 runs (24 atoms): 240 to 1,263 s each on 16 vCPUs (AMD EPYC, Intel Xeon).", "PBEsol forces on displaced atoms in VASP, 12 runs (24 atoms): 512 to 931 s each on 16 vCPUs (AMD EPYC, Intel Xeon).", "r²SCAN+rVV10 relaxation in VASP, 3 runs (24 atoms): 968 to 1,492 s each on 16 vCPUs (AMD EPYC, Intel Xeon).", "PBEsol permittivity and Born charges by perturbation theory in VASP, 3 runs (24 atoms): 1,226 to 1,374 s each on 16 vCPUs (AMD EPYC, Intel Xeon).", "r²SCAN+rVV10 forces on displaced atoms in VASP, 9 runs (24 atoms): 551 to 914 s each on 16 vCPUs (AMD EPYC, Intel Xeon).", "r²SCAN+rVV10 relaxation under constant forces in VASP, 2 runs (24 atoms): 1,123 to 1,437 s each on 16 vCPUs (AMD EPYC).", "r²SCAN+rVV10 levels on a fine mesh in VASP (24 atoms): 508 s on 16 vCPUs (AMD EPYC).", "PBEsol relaxation under constant forces in VASP (24 atoms): 413 s on 16 vCPUs (AMD EPYC).", "PBEsol levels on a fine mesh in VASP, 3 runs (24 atoms): 176 to 295 s each on 16 vCPUs (AMD EPYC, Intel Xeon).", "LDA relaxation in VASP, 2 runs (24 atoms): 419 to 877 s each on 16 vCPUs (AMD EPYC).", "LDA forces on displaced atoms in VASP, 4 runs (24 atoms): 286 to 459 s each on 16 vCPUs (AMD EPYC, Intel Xeon).", "LDA permittivity and Born charges by perturbation theory in VASP (24 atoms): 1,092 s on 16 vCPUs (AMD EPYC).", "LDA relaxation under constant forces in VASP (24 atoms): 249 s on 16 vCPUs (Intel Xeon).", "LDA levels on a fine mesh in VASP (24 atoms): 277 s on 16 vCPUs (AMD EPYC).", "HSE06 single point in VASP, 2 runs (24 atoms): 667 to 805 s each on 32 vCPUs (AMD EPYC).", "dielectric-dependent hybrid single point in VASP (24 atoms): 750 s on 32 vCPUs (AMD EPYC)."]}